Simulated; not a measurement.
{"formula": "Ca3Fe2Si3O12", "space_group": "Ia-3d", "property": "the elastic constants, and the bulk, shear and Young's moduli, in HSE06+D3", "method": {"name": "small strains in HSE06, starting from the crystal as relaxed in HSE06+D3", "program": "dft", "run_in": "HSE06+D3", "as_run": ["The DFT code strained the relaxed crystal in HSE06+D3. Its stresses aren't corrected for its coarse k-mesh, since r²SCAN may not hold this insulator's state."], "in_general": "The crystal is relaxed in HSE06, with D3 dispersion if its ground state is in HSE06+D3 or has layers, chains or molecules, and strained slightly along each independent direction, in its magnetic order. Each cell's atoms are relaxed on a coarse k-mesh, and r²SCAN's change of stress on a fine one corrects for that, except in magnetic, correlated or nearly gapless insulators. The moduli are Hill's means at 0 K. The DFT code relaxes the crystal and each strained cell's atoms, and gives the stresses. Our own scripts combine them and fit the constants."}, "notes": ["The DFT code strained the relaxed crystal in HSE06+D3. Its stresses aren't corrected for its coarse k-mesh, since r²SCAN may not hold this insulator's state."], "values": {"bulk_modulus_in_HSE06+D3_in_GPa": 161, "shear_modulus_in_HSE06+D3_in_GPa": 92, "Young's_modulus_in_HSE06+D3_in_GPa": 231}, "structure": {"cell": {"a": 11.976}, "sites": [["Ca", "24c", 0.125, 0, 0.25], ["Fe", "16a", 0, 0, 0], ["Si", "24d", 0.375, 0, 0.25], ["O", "96h", 0.0392, 0.0492, 0.6555]], "relaxed_in": "HSE06+D3", "starting_structure": "a measured one from the Crystallography Open Database"}, "notes_on_the_results": {"notes": ["Elastic constants in GPa (atoms relaxed under strains of about 1%, averaged over magnetic domains): C₁₁ = 298, C₁₂ = 93.3, C₄₄ = 85.4.", "A polycrystal, by Hill's mean: bulk modulus 161 GPa, shear modulus 91.8 GPa, Young's modulus 231 GPa, Poisson's ratio 0.26."]}, "run_times": {"this_calculation": ["HSE06+D3 relaxation in a fixed cell for the elastic constants, 5 runs (80 atoms, 2 k-points, spin-polarised): from 84 s (5 steps) to 6.1 min (4 steps) on 16 vCPUs, summing to 12 min."]}}